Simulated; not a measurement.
{"formula": "Sr3GeO5", "space_group": "P-43m", "property": "Raman spectrum", "method": {"name": "harmonic modes at Γ, from force constants, Born charges and Raman tensors by perturbation theory in r²SCAN, with Placzek's formula for a powder's areas at 532 nm and 300 K, off resonance", "program": "The DFT code, with our own scripts for the modes, their symmetries and their areas", "known_error": "In our tests on 40 insulators, half of 110 measured Raman lines were met within 1.4%, and nine in ten within 7%; the line of largest area was the one that is measured strongest in 8 of 10 crystals (whose spectra we took from memory), and no efficiency was set against a measured one."}, "notes": ["Strongest means of largest area. Widths aren't calculated, and a narrow line may stand taller.", "Only a few kinds of bond are examined in naming a mode's motion, so it may also stretch others.", "Stability away from Γ wasn't calculated.", "The remaining notes are on the crystal's structure and ground state.", "The gap in r²SCAN is typically 20 to 30% too narrow, by our tests."], "caution": "Some of these results are doubtful; see the notes after them.", "values": {"lines_allowed_by_symmetry": 7, "strongest_line_cm-1": 767, "strongest_line_percent_of_area": 61, "strongest_line_efficiency_1e-9_per_cm_per_sr": 130, "total_efficiency_1e-9_per_cm_per_sr": 210, "lines": [{"frequency_cm-1": 134, "symmetry": "T2", "area_percent_of_strongest": 1, "kinetic_energy_and_motion": "Sr 79%"}, {"frequency_cm-1": 200, "symmetry": "T2", "area_percent_of_strongest": 19, "kinetic_energy_and_motion": "Sr 48%, Ge 27%, O 25%"}, {"frequency_cm-1": 260, "symmetry": "T2", "area_percent_of_strongest": 8, "kinetic_energy_and_motion": "O 89%"}, {"frequency_cm-1": 367, "symmetry": "T2", "area_percent_of_strongest": 19, "kinetic_energy_and_motion": "O 75%, Ge 23%; bends GeO₄ groups"}, {"frequency_cm-1": 377, "symmetry": "E", "area_percent_of_strongest": 3, "kinetic_energy_and_motion": "O 100%; bends GeO₄ groups"}, {"frequency_cm-1": 734, "symmetry": "T2", "area_percent_of_strongest": 15, "kinetic_energy_and_motion": "O 83%, Ge 17%; stretches Ge–O antisymmetrically"}, {"frequency_cm-1": 767, "symmetry": "A1", "area_percent_of_strongest": 100, "kinetic_energy_and_motion": "O 100%; stretches Ge–O symmetrically"}], "optical_modes_by_where_symmetry_allows_them": {"Raman": "A1 + E", "Raman and infrared": "5T2", "neither Raman nor infrared": "2T1"}, "mean_electronic_permittivity": 3.21}, "structure": {"cell": {"a": 5.303}, "sites": [["Sr", "3c", 0, 0.5, 0.5], ["Ge", "1a", 0, 0, 0], ["O", "1b", 0.5, 0.5, 0.5], ["O", "4e", 0.1909, 0.1909, 0.1909]], "relaxed_in": "r²SCAN", "starting_structure": "a calculated one from the Open Quantum Materials Database"}, "ground_state": {"method": "r²SCAN", "program": "dft", "energy_above_hull_meV_per_atom": 74, "magnetic_order": "none"}, "notes_on_the_results": {"notes": ["In the vibration at 767 cm⁻¹, with the largest move of an atom taken as 0.1 Å, the first-order changes of length include +0.10 Å for Ge–O (1.75 Å long) and −0.05 to 0.00 Å for Sr–O (2.53 to 2.65 Å long, and changing most at 2.53).", "For the three strongest lines, the sites with at least 15% of the kinetic energy are: O2 (100%) in the A1 line at 767 cm⁻¹; O2 (74%) and Ge (23%) in the T2 line at 367 cm⁻¹; Sr (48%), Ge (27%) and O2 (24%) in the T2 line at 200 cm⁻¹. An element's sites are numbered in the structure's order.", "With a least direct gap of only 2.88 eV in r²SCAN, the Raman strengths are rough, and in our test a gap of 1.2 eV gave ZnO the wrong strongest line. They grow fast as a gap narrows, so any error in the gap shows in them, and a laser of 2.33 eV that is near the real gap, or above it, gives other strengths, by resonance.", "Polar modes are given at their transverse frequencies, with only the Raman area that is scattered within about 15 cm⁻¹ of those. Their longitudinal and oblique waves scatter at other frequencies, up to 779 cm⁻¹, and are left out of the lines, the total and the shares.", "The remaining notes are on the crystal's structure and ground state.", "Another structure of this formula, one from the Materials Project in space group P4/ncc, lies 68 meV per atom below the crystal."]}, "run_times": {"this_property": ["r²SCAN DFPT Γ-point phonons, permittivity and Born charges with their ground state (9 atoms, 5×5×5 k-mesh, further k-points of its own for the field's response): 10 s on 16 vCPUs (AMD EPYC).", "r²SCAN DFPT Raman tensors and χ⁽²⁾ with their ground state (9 atoms, 5×5×5 k-mesh, further k-points of its own for the field's response): 32 s on 16 vCPUs (Intel Xeon).", "Together these used 11 vCPU-minutes."]}}